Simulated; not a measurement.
{"formula": "LaCuO3", "space_group": "Pbcm", "property": "spin–orbit splittings at the band edges", "method": {"name": "r²SCAN with spin–orbit coupling", "program": "dft", "known_error": "In our tests on 11 semiconductors with no atom heavier than tellurium, r²SCAN's split-off energies were typically 5% under the measured ones (in Carrier and Wei, arXiv:cond-mat/0403409), while its gaps are usually too narrow, and its spin splittings have had only one test against measurement (Sakano et al., arXiv:1205.3005)."}, "notes": ["The bands, and so the gap, were made self-consistent with spin–orbit coupling, with no atom moved.", "The crystal has an inversion, which with time reversal keeps every level twofold, so no band's spins are split.", "Coordinates of k are in the reciprocal axes of the conventional cell.", "The remaining notes are on the crystal's structure and ground state.", "In our tests on oxides and fluorides of Cu or Ag that is beyond divalent, the gap in r²SCAN was typically 45 to 65% narrower than HSE06's, which may itself be too wide."], "structure": {"cell": {"a": 4.028, "b": 12.725, "c": 5.422}, "sites": [["La", "4d", 0.2406, 0.0858, 0.25], ["Cu", "4d", 0.4008, 0.826, 0.25], ["O", "4c", 0.3856, 0.25, 0], ["O", "8e", 0.2464, 0.5848, 0.5175]], "relaxed_in": "r²SCAN", "starting_structure": "a calculated one from the Alexandria database"}, "values": {"r²SCAN_gap_without_the_coupling_eV": 1.2, "r²SCAN_gap_with_the_coupling_eV": 1.19, "valence_top_at": "zone-boundary point k = (0.5, 0, 0)", "conduction_bottom_at": "near k = (0, 0, 0.33)", "valence_spin_splitting_meV": 0, "valence_spin_splitting_coefficient_α_eV_Å": 0, "conduction_spin_splitting_meV": 0, "conduction_spin_splitting_coefficient_α_eV_Å": 0}, "ground_state": {"method": "r²SCAN", "program": "dft", "energy_above_hull_meV_per_atom": 23, "magnetic_order": "none"}, "notes_on_the_results": {"notes": ["Without the coupling, neither edge is a threefold level that lies clear of the other bands, so no split-off energy is given.", "The remaining notes are on the crystal's structure and ground state.", "The crystal lies 23 meV per atom above another structure of this formula, a measured one (COD 1551940) in space group R-3c."]}, "run_times": {"this_property": ["r²SCAN+SOC single point with band energies (20 atoms, 40 k-points, with a search for the band edges over many further k-points): 21 s on 16 vCPUs (AMD EPYC)."]}}